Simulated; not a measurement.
{"formula": "AgVCl6", "space_group": "R-3", "property": "spin–orbit splittings at the band edges", "method": {"name": "r²SCAN with spin–orbit coupling", "program": "dft", "known_error": "In our tests on 11 semiconductors with no atom heavier than tellurium, r²SCAN's split-off energies were typically 5% under the measured ones (in Carrier and Wei, arXiv:cond-mat/0403409), while its gaps are usually too narrow, and its spin splittings have had only one test against measurement (Sakano et al., arXiv:1205.3005)."}, "notes": ["The bands, and so the gap, were made self-consistent with spin–orbit coupling, with no atom moved.", "The crystal has an inversion, which with time reversal keeps every level twofold, so no band's spins are split.", "Coordinates of k are in the reciprocal axes of the conventional cell.", "The remaining notes are on the crystal's structure and ground state.", "r²SCAN puts Cu's and Ag's filled d levels too high, so such a compound's gap is typically 1 to 2 eV too narrow, and can close."], "values": {"r²SCAN_gap_without_the_coupling_eV": 0.55, "r²SCAN_gap_with_the_coupling_eV": 0.54, "valence_top_at": "zone-boundary point k = (0, 0.5, 1)", "conduction_bottom_at": "zone-boundary point k = (0.5, 0, 0.5)", "valence_spin_splitting_meV": 0, "valence_spin_splitting_coefficient_α_eV_Å": 0, "conduction_spin_splitting_meV": 0, "conduction_spin_splitting_coefficient_α_eV_Å": 0}, "structure": {"cell": {"a": 6.121, "c": 16.85}, "sites": [["Ag", "3a", 0, 0, 0], ["V", "3b", 0, 0, 0.5], ["Cl", "18f", 0.016, 0.3118, 0.4227]], "relaxed_in": "r²SCAN", "starting_structure": "a calculated one from the Alexandria database"}, "ground_state": {"method": "r²SCAN", "program": "dft", "energy_above_hull_meV_per_atom": 30, "magnetic_order": "none"}, "notes_on_the_results": {"notes": ["Without the coupling, neither edge is a threefold level that lies clear of the other bands, so no split-off energy is given."]}, "run_times": {"this_property": ["r²SCAN+SOC single point with band energies (8 atoms, 98 k-points, with a search for the band edges over many further k-points): 12 s on 16 vCPUs (Intel Xeon)."]}}